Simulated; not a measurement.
{"formula": "Cu2ZnSiSeS3", "space_group": "Cm", "property": "Seebeck coefficient against doping and temperature", "of": {"carriers": "holes"}, "method": {"name": "Boltzmann equation at a constant relaxation time, on HSE06's bands with spin–orbit coupling, as our own script fitted them to its levels and r²SCAN's", "program": "Our DFT code and BoltzTraP2 26.3.1"}, "notes": ["BoltzTraP2 interpolated the bands from 501 k-points that symmetry leaves distinct, and misses further points near the edges by about 1 meV.", "Each mass is that of one parabolic band with as many holes and the same conductivity or Seebeck coefficient.", "The values without an axis are for grains of all orientations side by side. In so low a symmetry the axes are the conductivity's principal ones, which are found anew at each doping and temperature.", "While one sign of carrier conducts, the coefficient depends on how the relaxation time changes with energy, and not on its length. The second set of values has scattering in proportion to the density of states, which in doped crystals missed measurements by more, nearly always falling short, and sometimes had the wrong sign.", "Doping only moves the Fermi level in the static crystal's bands, which is crude at 10²¹ per cm³. Phonon drag and polarons are left out, and whether the crystal can be so doped or so heated isn't calculated.", "The remaining notes are on the crystal's structure and ground state.", "r²SCAN puts Cu's and Ag's filled d levels too high, so such a compound's gap is typically 0.6 to 1.1 eV too narrow, and can close."], "caution": "Some of these results are doubtful; see the notes after them.", "values": {"net_doping_per_cm3": [1e+18, 1e+19, 1e+20, 1e+21], "seebeck_coefficient_microvolt_per_K": {"300 K": [513, 320, 165, 89], "600 K": [676, 479, 294, 148], "900 K": [757, 559, 365, 189]}, "seebeck_coefficient_with_scattering_by_density_of_states_microvolt_per_K": {"300 K": [420, 227, 70, 22], "600 K": [546, 350, 166, 58], "900 K": [632, 435, 244, 99]}, "seebeck_coefficient_by_axis_microvolt_per_K": {"best conducting": {"300 K": [499, 306, 154, 95], "600 K": [670, 474, 291, 148], "900 K": [751, 553, 359, 182]}, "second": {"300 K": [517, 323, 160, 73], "600 K": [658, 461, 274, 137], "900 K": [742, 544, 351, 189]}, "third": {"300 K": [604, 409, 228, 92], "600 K": [730, 532, 337, 162], "900 K": [796, 597, 400, 208]}}, "conductivity_over_relaxation_time_1e18_per_ohm_m_s": {"300 K": [0.038, 0.37, 3.2, 25], "600 K": [0.028, 0.28, 2.7, 23], "900 K": [0.024, 0.24, 2.3, 21]}, "conductivity_over_relaxation_time_by_axis_1e18_per_ohm_m_s": {"best conducting": {"300 K": [0.07, 0.68, 5.5, 41], "600 K": [0.048, 0.48, 4.5, 39], "900 K": [0.039, 0.39, 3.9, 35]}, "second": {"300 K": [0.034, 0.34, 3.0, 19], "600 K": [0.024, 0.24, 2.3, 17], "900 K": [0.019, 0.18, 1.8, 16]}, "third": {"300 K": [0.0093, 0.095, 1.2, 14], "600 K": [0.013, 0.13, 1.3, 13], "900 K": [0.013, 0.13, 1.3, 13]}}, "fermi_level_below_the_valence_band_top_eV": {"300 K": [-0.09, -0.02, 0.05, 0.18], "600 K": [-0.25, -0.13, -0.01, 0.15], "900 K": [-0.45, -0.27, -0.09, 0.12]}, "conductivity_mass_in_electron_masses": {"300 K": [0.74, 0.76, 0.87, 1.1], "600 K": [1.0, 1.0, 1.0, 1.2], "900 K": [1.2, 1.2, 1.2, 1.3]}, "seebeck_mass_in_electron_masses": {"300 K": [1.2, 1.2, 1.5, 3.1], "600 K": [2.1, 2.1, 2.2, 3.0], "900 K": [2.6, 2.6, 2.6, 2.9]}, "highest_power_factor_over_relaxation_time_1e10_W_per_m_K2_s": {"300 K": 19, "600 K": 50, "900 K": 75}, "doping_at_that_power_factor_per_cm3": {"300 K": 1e+21, "600 K": 1e+21, "900 K": 1e+21}, "seebeck_coefficient_at_that_power_factor_microvolt_per_K": {"300 K": 89, "600 K": 148, "900 K": 189}, "with_a_coefficient_of_at_least_100_microvolt_per_K": {"highest_power_factor_over_relaxation_time_1e10_W_per_m_K2_s": {"300 K": 18}, "doping_at_that_power_factor_per_cm3": {"300 K": 7e+20}, "seebeck_coefficient_at_that_power_factor_microvolt_per_K": {"300 K": 101}}, "gap_of_these_bands_eV": 2.27}, "structure": {"cell": {"a": 7.52, "b": 7.457, "c": 6.494, "beta": 125}, "sites": [["Cu", "4b", 0, 0.2341, 0], ["Zn", "2a", 0.4942, 0, 0.4802], ["Si", "2a", 0.9834, 0, 0.4815], ["Se", "2a", 0.3543, 0, 0.7406], ["S", "2a", 0.8759, 0, 0.7255], ["S", "4b", 0.3677, 0.2673, 0.2394]], "relaxed_in": "r²SCAN", "starting_structure": "a calculated one from the Open Quantum Materials Database"}, "ground_state": {"method": "r²SCAN", "program": "our DFT code", "energy_above_hull_meV_per_atom": 10, "magnetic_order": "none"}, "repeats": [{"of": "Boltzmann transport at a constant relaxation time", "report": ["VASP repeated HSE06, without spin–orbit coupling and on a coarser k-mesh, at 44 of the fit's k-points, chiefly those near the carriers' band edges. Its levels near the edges there differ from our DFT code's by up to 14 meV, and the fit was made again with those differences added. What the finer mesh and the coupling do to the bands is still our DFT code's, and is unchecked. The interpolation, the sums and what is assumed of the scattering are the same for both codes.", "The bands then have a gap of 2.26 eV.", "At the same dopings, the Seebeck coefficients in μV/K are 513, 320, 164 and 89 at 300 K; 675, 478, 293 and 148 at 600 K; 757, 559, 365 and 189 at 900 K.", "The doped conductivities over the relaxation time, in 10¹⁸/(Ω m s), are 0.038, 0.37, 3.2 and 24 at 300 K; 0.028, 0.28, 2.7 and 23 at 600 K; 0.024, 0.24, 2.3 and 21 at 900 K."], "run_times": {"this_calculation": ["Our DFT code, HSE06 single point with band energies, 8 runs (8 atoms, 16 k-points): from 12 s to 18 s (both of those: bands at 5 k-points) on 16 vCPUs (AMD EPYC), summing to 2.0 min.", "BoltzTraP2, band interpolation and Boltzmann transport (8 atoms, 12 bands, 501 irreducible k-points): 24 s on 4 vCPUs (AMD EPYC).", "BoltzTraP2, band interpolation and search for valleys (8 atoms, 12 bands, 501 irreducible k-points): 20 s on 4 vCPUs (AMD EPYC)."]}}], "notes_on_the_results": {"notes": ["The bands are r²SCAN's, corrected by a fit to HSE06's own levels at 50 k-points. Near the edges the fit misses a point that is left out of it by about 6 meV, on average.", "The bands have a gap of 2.27 eV, against a gap of 1.44 eV in r²SCAN with spin–orbit coupling.", "Within 0.3 eV of their top, the valence bands have maxima at Γ (one valley).", "The highest power factor is sought among the dopings of 10¹⁷ to 10²¹ per cm³ that give the coefficient the carriers' own sign, and leave the Fermi level within 0.5 eV of the gap. At 300, 600 and 900 K it is still rising at one of those limits. At 300 K its coefficient is under 100 μV/K in size, so the carriers' own conduction of heat would leave a poor thermoelectric."], "on_the_method": {"known_error": "In our only tests with gaps over 1 eV in r²SCAN, on three oxides and TiCoSb, whose gaps reach 2.2 eV, it fell short of all 14 measured coefficients, typically by a third."}}, "run_times": {"this_property": ["Our DFT code, r²SCAN+SOC single point with band energies, 8 runs (8 atoms, 75 k-points): from 12 s (bands at 5 k-points) to 42 s (bands at 136 k-points) on 16 vCPUs (AMD EPYC), summing to 3.6 min.", "Our DFT code, HSE06+SOC single point with band energies, 2 runs (8 atoms, 32 k-points, light settings): 2.2 min (bands at 16 k-points) and 2.9 min (bands at 21 k-points) on 16 vCPUs (AMD EPYC).", "BoltzTraP2, band interpolation and Boltzmann transport (8 atoms, 14 bands, 501 irreducible k-points): 27 s on 4 vCPUs (AMD EPYC).", "BoltzTraP2, band interpolation and search for valleys (8 atoms, 14 bands, 501 irreducible k-points): 21 s on 4 vCPUs (AMD EPYC)."]}}